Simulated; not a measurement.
{"formula": "AgBi2F8", "space_group": "C2/m", "property": "magnetic ordering temperature, exchange couplings and magnons", "method": {"name": "r²SCAN fit to collinear orders' energies, with a classical Monte Carlo", "program": "The DFT code and UppASD 6.0.2", "known_error": "Our tests had too few crystals with such spins to give its error."}, "notes": ["The couplings are from the energies of collinear orders, with the relaxed crystal held. 10 runs were made, in cells of up to 22 atoms. The k-meshes have 60 to 72 points.", "The magnons are from linear spin-wave theory without anisotropy.", "The Curie–Weiss temperature is much rougher than an ordering temperature, and can have the wrong sign where couplings compete.", "A coupling's neighbours are the number of such pairs that an atom of its first site has, on average.", "With the same couplings, quantum spins S would have mean-field and Curie–Weiss temperatures (S + 1)/S times as large as these classical ones.", "The values leave out spin–orbit coupling.", "The remaining notes are on the crystal's structure and ground state.", "r²SCAN can choose the wrong magnetic order, or give one to a crystal that really has none."], "caution": "Some of these results are doubtful; see the notes after them.", "values": {"neel_temperature_K": 11, "mean_field_temperature_K": 15, "curie_weiss_temperature_K": -13, "model_keeps_the_order": true, "magnon_bandwidth_meV": 8.5, "fastest_magnon_speed_km_per_s": 5.4, "slowest_magnon_speed_km_per_s": 1.3, "mean_spins_with_what_they_induce_μB": {"Ag": 1.0}, "chief_couplings": [{"pair": "Ag–Ag", "distance_Å": 4.46, "neighbours": 2, "spins": "opposed", "J_meV": -0.13}, {"pair": "Ag–Ag", "distance_Å": 6.21, "neighbours": 4, "spins": "parallel", "J_meV": 0.08}, {"pair": "Ag–Ag", "distance_Å": 6.98, "neighbours": 4, "spins": "opposed", "J_meV": -0.76}, {"pair": "Ag–Ag", "distance_Å": 7.08, "neighbours": 2, "spins": "parallel", "J_meV": -0.04}, {"pair": "Ag–Ag", "distance_Å": 7.1, "neighbours": 2, "spins": "opposed", "J_meV": -0.15}]}, "structure": {"cell": {"a": 7.076, "b": 10.214, "c": 4.457, "beta": 108.05}, "sites": [["Ag", "2a", 0, 0, 0], ["Bi", "4h", 0, 0.308, 0.5], ["F", "4g", 0, 0.2183, 0], ["F", "4i", 0.3151, 0, 0.1731], ["F", "8j", 0.1977, 0.1392, 0.6066]], "relaxed_in": "r²SCAN", "starting_structure": "a calculated one from the Alexandria database"}, "ground_state": {"method": "r²SCAN", "program": "dft", "energy_above_hull_meV_per_atom": 80, "magnetic_order": "antiferromagnetic"}, "notes_on_the_results": {"notes": ["They are fitted to E = −Σ J e·e over pairs of unit vectors, so a positive J favours parallel spins. There are 5 couplings, out to 7.1 Å, which take in those of longer bonds. They have as many terms as there are energies, so nothing tests the fit. Divalent silver is like divalent copper, for which KCuF₃ came out over four times too warm, and it has hardly been tested here.", "All of one atom's couplings add up to: Ag +3.85 meV. In such a sum each counts as positive where it favours this order. In the model, parallel spins lie 3.6 meV per spin above this order, with the structure held.", "In the model this order is stable against every small turn, so no spiral, canting or other order lies lower.", "The remaining notes are on the crystal's structure and ground state.", "Without a U, the gap in r²SCAN of a compound with moments on an open d shell can be several times too narrow."]}, "run_times": {"this_property": ["r²SCAN single point, 10 runs (22 atoms, spin-polarised): from 10 s (63 k-points) to 31 s (60 k-points) on 16 vCPUs (Intel Xeon), summing to 2.9 min.", "UppASD, classical Heisenberg Monte Carlo temperature scan with the model's ground state and spin waves (2 spins and 14 couplings per cell, supercells of some thousands of spins): 21 s on 16 vCPUs (AMD EPYC).", "Together these used 51 vCPU-minutes."]}}